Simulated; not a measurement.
{"formula": "BaMg2GaGe", "space_group": "I4mm", "property": "relaxed structure and formation energy", "method": {"name": "r²SCAN", "program": "dft", "known_error": "On alloys and other crystals with few anions or none in our tests, it missed measured formation enthalpies by 0.05 eV per atom and volumes by 1.5% on average. Its competing phases and elements may have used one too. Put on one zero, their energies agreed within 0.13 meV per atom in nine of ten, but about one magnetic run in fifty ended in another state."}, "notes": ["A learned potential took the relaxation's first steps, and DFT finished it. No distortion of lower symmetry was looked for, except any that an order of spins or orbitals brings, so the crystal may be unstable against one.", "The hull is built from a list of measured and predicted phases of these elements, in the same method. Most of those were relaxed by a learned potential and then loosely by DFT, which in a few left the potential's cell as it was.", "The states at the Fermi level are averaged over about 0.1 eV.", "The formation energy is relative to bcc Ba, hcp Mg, α-Ga and diamond Ge.", "Our list of phases has no other structure of this formula, so none was compared."], "structure": {"cell": {"a": 4.653, "c": 11.64}, "sites": [["Ba", "2a", 0, 0, 0], ["Mg", "4b", 0, 0.5, 0.2467], ["Ga", "2a", 0, 0, 0.3859], ["Ge", "2a", 0, 0, 0.6084]], "relaxed_in": "r²SCAN", "before_relaxation": {"source": "a calculated one from the Open Quantum Materials Database", "space_group": "I4mm", "cell": {"a": 4.668, "c": 11.758}, "sites": [["Ba", "2a", 0, 0, 0], ["Mg", "4b", 0, 0.5, 0.2469], ["Ga", "2a", 0, 0, 0.3862], ["Ge", "2a", 0, 0, 0.6105]]}}, "values": {"formation_energy_eV_per_atom": -0.489, "energy_above_hull_meV_per_atom": 0, "cohesive_energy_eV_per_atom": 2.92, "band_gap_eV": 0.0, "states_at_fermi_level_per_eV_per_atom": 0.3, "unenhanced_sommerfeld_coefficient_mJ_per_K2_per_mol_of_atoms": 0.7, "density_g_per_cm3": 4.33, "volume_Å3_per_atom": 25.21, "magnetic_order": "none", "dimensions_of_bonding": 3, "is_polar": true, "nearest_neighbours_Å": {"Ga–Ge": 2.59, "Mg–Ge": 2.83, "Ba–Ge": 3.52}, "neighbours": {"Ba": "4 Ge at 3.52 Å, 4 Ga at 3.55 Å and 8 Mg (4 at 3.70 and 4 at 3.76 Å)", "Mg": "2 Ge at 2.83 Å, 2 Ga at 2.84 Å, 4 Mg at 3.29 Å and 4 Ba (2 at 3.70 and 2 at 3.76 Å)", "Ga": "1 Ge at 2.59 Å, 4 Mg at 2.84 Å and 4 Ba at 3.55 Å", "Ge": "1 Ga at 2.59 Å, 4 Mg at 2.83 Å and 4 Ba at 3.52 Å"}, "lowest_mixture_of_other_formulas": [{"formula": "Ba5Mg19Ge12", "space_group": "P-62m", "share_of_atoms": 0.411, "formation_energy_eV_per_atom": -0.485, "structure_is_by_analogy": true}, {"formula": "BaMgGa3", "space_group": "I-4m2", "share_of_atoms": 0.2, "formation_energy_eV_per_atom": -0.453, "structure_is_by_analogy": true}, {"formula": "BaMg2Ga2", "space_group": "I4/mmm", "share_of_atoms": 0.2, "formation_energy_eV_per_atom": -0.389, "structure_is_from": "OQMD"}, {"formula": "BaMgGe", "space_group": "P4/nmm", "share_of_atoms": 0.189, "formation_energy_eV_per_atom": -0.643, "structure_is_from": "the Materials Project"}], "energy_above_that_mixture_meV_per_atom": 0}, "notes_on_the_results": {"notes": ["The relaxed crystal is itself among the listed phases, one from OQMD.", "No moments survive from a start with parallel spins."]}, "run_times": {"relaxation_and_ground_state": ["The learned potential PET-MAD, first guess at the structure, which DFT may not use (5 atoms): 11 s on 4 vCPUs (AMD EPYC).", "r²SCAN single point, 4 runs (5 atoms): from 9 s (243 k-points, light settings) to 19 s (864 k-points) on 4 vCPUs (AMD EPYC), summing to 53 s.", "r²SCAN relaxation (5 atoms, 288 k-points, 5 steps): 18 s on 4 vCPUs (AMD EPYC).", "r²SCAN relaxation (5 atoms, 864 k-points, 4 steps): 13 s on 16 vCPUs (AMD EPYC).", "r²SCAN single point with band energies (5 atoms, 400 k-points, bands at 153 k-points): 25 s on 4 vCPUs (AMD EPYC).", "Together these used 11 vCPU-minutes."]}}